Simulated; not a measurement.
{"formula": "TiCo4Al5", "space_group": "P4/mmm", "property": "orbital make-up of the electronic states", "method": {"name": "r²SCAN, with Löwdin's projections of the states", "program": "our DFT code", "known_error": "In our tests on 61 crystals, our DFT code and VASP agreed within 0.05 eV on a centre and 1 point on a share nine times in ten, but another choice of orbitals often changes a share by 10 to 60% of itself, and typically moves a centre by 0.1 eV, or by 0.3 for an early metal's d and 0.7 for a metal's p."}, "notes": ["Our DFT code projects the states on free atoms' orbitals, made orthogonal by Löwdin's method, and our own script averages over energy, so counts and shares are approximate.", "A shell's centre is the mean energy of the middle 80% of its filled states, over all its element's atoms, and its marks are the means around their 10% and 90% points. Its count includes its share of the bonds, so a formally empty shell has one too.", "Energies are from the Fermi level, and states are counted down to −12 eV, or −17 for Ti 3d and Al 3p. A shell may have gaps between its marks, so its centre is a mean and needn't be a level. Weight in a distant band can pull a mark far out, and the centre too.", "Densities of states are of both spins, and are converged to about 5%, except beside narrow peaks and in dips. Those at the Fermi level are averaged over about 0.1 eV, so beside a steep edge they take in its tail.", "The rest of the states lies in shells that aren't named, such as most elements' outer s, or in no orbital, as between the atoms. Most metals' empty p shells aren't projected on, so their neighbours' counts and shares take in part of that weight.", "The remaining notes are on the crystal's structure and ground state.", "r²SCAN puts the magnetic metals Cr, Fe and Co too low in energy beside many of their compounds, so one that has been made can seem unstable, most of all where that element is among its competing phases."], "caution": "The crystal's structure or ground state is in some doubt; see the notes after the results.", "values": {"filled_shells": {"Ti 3d": {"electrons_per_atom": 3.0, "centre_eV": -1.32, "lower_mark_eV": -3.8, "upper_mark_eV": -0.2}, "Co 3d": {"electrons_per_atom": 8.1, "centre_eV": -1.92, "lower_mark_eV": -3.9, "upper_mark_eV": -0.9}, "Al 3p": {"electrons_per_atom": 2.3, "centre_eV": -4.06, "lower_mark_eV": -8.0, "upper_mark_eV": -1.3}}, "states_at_the_fermi_level_per_eV_per_atom": 0.43, "mean_states_per_eV_per_atom_in_ranges_from_the_fermi_level": {"−1.5 to 0 eV": 1.12, "−0.3 to 0 eV": 0.48, "0 to 0.3 eV": 0.33, "0 to 1.5 eV": 0.46}, "shares_at_the_fermi_level_percent": {"Co 3d": 46, "Ti 3d": 28, "Al 3p": 16, "the rest": 9}, "states_at_the_fermi_level_per_eV_per_atom_of_its_element": {"Ti 3d": 1.23, "Co 3d": 0.5, "Al 3p": 0.14}}, "structure": {"cell": {"a": 2.829, "c": 15.358}, "sites": [["Ti", "1a", 0, 0, 0], ["Co", "2g", 0, 0, 0.2223], ["Co", "2g", 0, 0, 0.4077], ["Al", "1d", 0.5, 0.5, 0.5], ["Al", "2h", 0.5, 0.5, 0.1302], ["Al", "2h", 0.5, 0.5, 0.3148]], "relaxed_in": "r²SCAN", "starting_structure": "a calculated one from the Alexandria database"}, "ground_state": {"method": "r²SCAN", "program": "our DFT code", "energy_above_hull_meV_per_atom": 24, "magnetic_order": "antiferromagnetic"}, "notes_on_the_results": {"notes": ["Within 1.5 eV of the Fermi level the density of states, per eV and atom and averaged over about 0.1 eV, is highest (2.27) at the lower end of that range. Within 1.5 eV of the Fermi level it is lowest (0.31) at +0.20 eV.", "The remaining notes are on the crystal's structure and ground state.", "DFT often gives a metal weak moments that the real one lacks, so this one's may not be real.", "In its magnetic order, a distortion strains the crystal by up to 0.7%, which is averaged out in the structure that is given."]}, "run_times": {"this_property": ["Our DFT code, r²SCAN single point with density of states, 2 runs (20 atoms, 1,380-point k-mesh for the density of states, spin-polarised): 2.3 min (252 k-points) and 6.8 min (760 k-points) on 16 vCPUs (AMD EPYC)."]}}